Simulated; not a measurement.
{"formula": "BiCuPtS3", "space_group": "P2_12_12_1", "property": "large polarons", "method": {"name": "r²SCAN, by Fröhlich's model and Feynman's solution of it, from the band masses, the Born charges and the vibrations at Γ", "program": "dft", "known_error": "In our tests on six simple semiconductors and halides, the electrons' coupling lay within 20% of the value that follows from measurements in five (listed by Devreese, arXiv:cond-mat/0004497) and was half of it in CuCl (whose measured phonon we took from memory), and holes, edges of d or f bands and compounds of Pb, Bi or Po weren't tested."}, "notes": ["Spin–orbit coupling is left out. Where an edge is made of the levels of Bi or Pt, other than s levels, it can change that carrier's mass severalfold, and the other values change with the mass.", "Masses are in electron masses, at the polar phonons' energy from each band edge, and α is the Fröhlich coupling. The model leaves out short-range forces, which can trap a carrier whatever its α.", "Here k is in the reciprocal vectors of the cell that is given.", "The remaining notes are on the crystal's structure and ground state.", "The ground state's band edges weren't searched for again with spin–orbit coupling, so its gap with that may be too wide. The ground state's two gaps alone don't show whether spin–orbit coupling has inverted the bands.", "r²SCAN puts Cu's and Ag's filled d levels too high, so such a compound's gap is typically 0.6 to 1.1 eV too narrow, and can close.", "With spin–orbit coupling a gap in r²SCAN is usually too narrow, unless the bands are inverted, so it needn't be nearer the real one than the gap without."], "caution": "Some of these results are doubtful; see the notes after them.", "values": {"electron_frohlich_coupling": 0.445, "electron_polaron_binding_meV": 6.3, "electron_polaron_mass_m_e": 0.4, "hole_frohlich_coupling": null, "hole_polaron_binding_meV": null, "hole_polaron_mass_m_e": null, "mean_longitudinal_polar_phonon_meV": 14}, "structure": {"cell": {"a": 4.951, "b": 7.755, "c": 12.642}, "sites": [["Bi", "4a", 0.0901, 0.1191, 0.1307], ["Cu", "4a", 0.0226, 0.119, 0.4389], ["Pt", "4a", 0.0049, 0.6324, 0.7496], ["S", "4a", 0.2342, 0.6357, 0.9127], ["S", "4a", 0.2392, 0.1266, 0.9109], ["S", "4a", 0.2379, 0.3809, 0.704]], "relaxed_in": "r²SCAN", "starting_structure": "a calculated one from the Materials Project"}, "ground_state": {"method": "r²SCAN", "program": "dft", "energy_above_hull_meV_per_atom": 0, "magnetic_order": "none"}, "notes_on_the_results": {"notes": ["ε∞ is 17.23 and ε₀ is 27.7, and 1/ε∞ − 1/ε₀, as a mean over directions, is 0.0220. The longitudinal polar modes that screen most lie between 9 and 36 meV. One mean stands for them only roughly.", "Electrons, at a point near k = (0.29, 0, 0): the conductivity mass is 0.37, and α uses ⟨√m⟩² = 0.38. Summed over the polar modes, α is 0.44, and with a mean phonon of 14 meV the length √(ħ/2mω) is 26.7 Å. The polaron is bound by 6.3 meV, and its mass is 0.40. Another valley at the zone-boundary point k = (0.5, 0.5, 0), 0.09 eV further from the gap, is left out.", "Holes, at Γ: the conductivity mass is 0.67, and α uses ⟨√m⟩² = 0.81. Summed over the polar modes, α is 0.65, and with a mean phonon of 14 meV the length √(ħ/2mω) is 18.3 Å. The polaron is bound by 9.3 meV, and its mass is 0.76. With the band's anisotropy, the coupling is taken to add to the polaron's mass as α = 0.79 would in a round band. By direction and band, the masses run from about 0.32 to 2.1 or more, so one mass stands for them only roughly. None of these numbers for the holes counts as a value, since in r²SCAN another valley at a point near k = (0.21, 0.02, 0), or a flat stretch of the band, lies within 0.05 eV of their edge, and the model leaves that out.", "With so narrow a calculated gap, ε∞ and a light band's mass can be far off, and the polarons' values with them.", "Spin–orbit coupling may invert the bands, and these values, which leave it out, could then be far off."]}, "run_times": {"this_property": ["r²SCAN DFPT Γ-point phonons, permittivity and Born charges with their ground state (24 atoms, 96 k-points, 288-point k-mesh for the density and further k-points of its own for the field's response): 14 min on 16 vCPUs (AMD EPYC).", "r²SCAN single point with band energies, 8 runs (24 atoms, 48 k-points): from 19 s (bands at 27 k-points) to 58 s (bands at 99 k-points) on 16 vCPUs (AMD EPYC), summing to 3.9 min.", "r²SCAN single point with band energies (24 atoms, 48 k-points, bands at 1 k-point): 29 s on 4 vCPUs (AMD EPYC).", "Together these used 4.9 vCPU-hours."]}}